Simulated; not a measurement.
{"formula": "TiPd6Ag", "space_group": "P4/mmm", "property": "Bader charges", "method": {"name": "r²SCAN, with Bader's analysis of the density", "program": "our DFT code", "known_error": "In our tests on over 100 crystals, our DFT code's and VASP's mean charges of an element differed by 0.01 e in the median, and by about 0.3 e at most, in perchlorates, where our DFT code's match a calculation with all the electrons."}, "notes": ["Sites are numbered by element in the order of the structure's list, and are given only where an element's atoms differ by 0.05 e or more.", "A Bader charge is not an oxidation state: in a salt it's usually smaller, and in an alloy it also counts how the atoms share the space.", "Our own script averages the atoms' charges, and gives any maximum of the density on a bond between two like atoms of a non-metal or metalloid to those atoms.", "Electrons between the atoms, as in an electride, count as an atom's unless the density has a maximum there."], "values": {"mean_charges_e": {"Ti": 1.61, "Pd": -0.29, "Ag": 0.11}, "charges_of_unlike_sites_e": {"Pd1": -0.41, "Pd2": -0.11, "Pd3": -0.3}, "mean_basin_volumes_Å3": {"Ti": 9.4, "Pd": 16.1, "Ag": 15.3}}, "structure": {"cell": {"a": 3.924, "c": 7.861}, "sites": [["Ti", "1a", 0, 0, 0], ["Pd", "1c", 0.5, 0.5, 0], ["Pd", "1d", 0.5, 0.5, 0.5], ["Pd", "4i", 0, 0.5, 0.2391], ["Ag", "1b", 0, 0, 0.5]], "relaxed_in": "r²SCAN", "starting_structure": "a calculated one from the Alexandria database"}, "ground_state": {"method": "r²SCAN", "program": "our DFT code", "energy_above_hull_meV_per_atom": 18, "magnetic_order": "none"}, "run_times": {"this_property": ["Our DFT code, r²SCAN single point with Bader charges (8 atoms, 810 k-points): 26 s on 4 vCPUs (AMD EPYC)."]}}